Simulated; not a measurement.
{"formula": "YAg3P2S8", "space_group": "C2/c", "property": "spin–orbit splittings at the band edges", "method": {"name": "r²SCAN with spin–orbit coupling", "program": "dft", "known_error": "In our tests on 11 semiconductors with no atom heavier than tellurium, r²SCAN's split-off energies were typically 5% under the measured ones (in Carrier and Wei, arXiv:cond-mat/0403409), while its gaps are usually too narrow, and its spin splittings have had only one test against measurement (Sakano et al., arXiv:1205.3005)."}, "notes": ["The bands, and so the gap, were made self-consistent with spin–orbit coupling, with no atom moved.", "The crystal has an inversion, which with time reversal keeps every level twofold, so no band's spins are split.", "Coordinates of k are in the reciprocal axes of the conventional cell.", "The remaining notes are on the crystal's structure and ground state.", "r²SCAN puts Cu's and Ag's filled d levels too high, so such a compound's gap is typically 0.6 to 1.1 eV too narrow, and can close."], "structure": {"cell": {"a": 17.012, "b": 9.281, "c": 9.454, "beta": 123.32}, "sites": [["Ag", "4e", 0, 0.0681, 0.25], ["Ag", "8f", 0.151, 0.1138, 0.7749], ["Y", "4e", 0, 0.4672, 0.25], ["P", "8f", 0.098, 0.2575, 0.0679], ["S", "8f", 0.0419, 0.3224, 0.5803], ["S", "8f", 0.1251, 0.0527, 0.0235], ["S", "8f", 0.1346, 0.2636, 0.3123], ["S", "8f", 0.1684, 0.4057, 0.0195]], "relaxed_in": "r²SCAN", "starting_structure": "a calculated one from the Materials Project"}, "values": {"r²SCAN_gap_without_the_coupling_eV": 2.28, "r²SCAN_gap_with_the_coupling_eV": 2.27, "valence_top_at": "near k = (0.52, 0.42, −0.54)", "conduction_bottom_at": "near k = (0.73, 0, −0.44)", "valence_spin_splitting_meV": 0, "valence_spin_splitting_coefficient_α_eV_Å": 0, "conduction_spin_splitting_meV": 0, "conduction_spin_splitting_coefficient_α_eV_Å": 0}, "ground_state": {"method": "r²SCAN", "program": "dft", "energy_above_hull_meV_per_atom": 0, "magnetic_order": "none"}, "notes_on_the_results": {"notes": ["Without the coupling, neither edge is a threefold level that lies clear of the other bands, so no split-off energy is given."]}, "run_times": {"this_property": ["r²SCAN+SOC single point with band energies (28 atoms, 16 k-points, with a search for the band edges over many further k-points): 42 s on 16 vCPUs (AMD EPYC)."]}}